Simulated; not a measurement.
{"formula": "Sr3V(BO3)3", "space_group": "R-3", "property": "magnetocrystalline anisotropy and orbital moments", "method": {"name": "r²SCAN with spin–orbit coupling, in the projected form, by second variation, without the spins' canting", "program": "dft", "known_error": "Our tests hardly cover such a crystal, and so don't give its error. r²SCAN has no unique form for spins that can tilt. On 60 random magnets with small cells, in the DFT code but with older PAW data and coarser k-meshes, the spin–orbit part in its multicollinear form, which we trust less, differed from the projected form's by a median of 21%, and had the other sign for 6."}, "notes": ["These values belong to the calculated collinear order, which may well not be the real one, and another order would have others.", "The anisotropy is for 0 K, and includes the dipolar energy. We haven't tested the orbital moments against measurements.", "An element's sites are numbered as they come in the structure.", "The remaining notes are on the crystal's structure and ground state.", "In our tests on oxides, the gap in r²SCAN with a U missed measured ones by 0.5 eV on average, and was about as often too wide as too narrow.", "r²SCAN+U can choose the wrong magnetic order, or give one to a crystal that really has none."], "caution": "Some of these results are doubtful; see the notes after them.", "values": {"anisotropy_constant_MJ_per_m3": -0.11, "anisotropy_energy_meV_per_magnetic_atom": -0.13, "easy_plane_at_right_angles_to": "c", "direction_is_clear_of_the_known_error": null, "spin_magnetisation_T": 0.12, "orbital_moments_μB": {"spins along c": {"V1": -0.026, "V2": -0.023}, "spins along a": {"V1": -0.035, "V2": -0.037}}}, "structure": {"cell": {"a": 12.002, "c": 9.068}, "sites": [["Sr", "18f", 0.0397, 0.4721, 0.306], ["V", "3a", 0, 0, 0], ["V", "3b", 0, 0, 0.5], ["B", "18f", 0.0551, 0.1875, 0.2319], ["O", "18f", 0.0099, 0.2652, 0.1838], ["O", "18f", 0.0276, 0.8796, 0.1383], ["O", "18f", 0.0486, 0.159, 0.3809]], "relaxed_in": "r²SCAN+U (U = 1 eV on V)", "starting_structure": "a guess, made by putting other elements into another crystal's structure, and relaxing or resizing it with learned potentials"}, "ground_state": {"method": "r²SCAN+U", "program": "dft", "energy_above_hull_meV_per_atom": 0, "magnetic_order": "ferromagnetic", "kind_of_order_is_decided_in_this_method": false}, "notes_on_the_results": {"notes": ["These values may be far off, even in sign, since it is an insulator whose V has 2 of one spin's d orbitals, and none of the other's, over 80% full.", "Spin–orbit coupling is added to the collinear state by second variation. In r²SCAN the spin moments within atomic spheres are V1 1.60, V2 1.51 μB. This calculation leaves out the U, so its moments and gap differ from the ground state's. Without spin–orbit coupling, and on a rough k-mesh, the gap is about 0.9 eV.", "The spins come out lying in the plane at right angles to c. Along c they cost 0.135 meV per magnetic atom more, so K = −0.114 MJ/m³. In our tests on insulators semilocal functionals have missed by as much as this K, so which direction is easiest is in some doubt.", "In meV per magnetic atom, the energy along a less that along c is made of −0.138 from spin–orbit coupling in second variation and +0.003 from the dipolar fields between the atoms (without a sample's shape). Half the change in each element's spin–orbit energy is Sr +0.002, V −0.131, B +0.000, O −0.009. That splits what two elements cause together equally between them, and would add up to the first part if second order were exact.", "Orbital moments are means over a site's atoms, projected on orthogonalised (Löwdin) atomic orbitals, in second variation, and positive where parallel to the atom's spin.", "The anisotropy field 2|K|/M would be 2.33 T, but no field, magnetic hardness or energy product is given as a value where μ₀M is under 0.2 T.", "The dipolar part is summed over the spin density of the run without spin–orbit coupling. It leaves out each atom's field on itself, taking an atom to be all the points that lie nearest to it. With touching spheres as the atoms, it would be +0.000 meV per magnetic atom, in place of +0.003.", "In its projected form, r²SCAN sees the spin density only along the direction that is being tested, so a tilt of the spins away from that direction has no exchange field. Symmetry lets the spins cant when they lie along some of these directions. The projected form leaves out the energy of that canting, which can exceed the whole anisotropy, and reverse its sign. Second variation in the multicollinear form, which includes canting but can also give an ion a false anisotropy, above all one of spin ½, would make the whole energy along a less that along c −0.023 meV per magnetic atom, in place of −0.135.", "The finest k-mesh has 432 points, with a smearing of 0.05 eV. The directions are compared by their free energies at that smearing. The PAW data and the cutoff, of 594 eV, are the defaults of the DFT code.", "The remaining notes are on the crystal's structure and ground state.", "The magnetic order is undecided, since the lowest states are too close to rank with confidence."]}, "run_times": {"this_property": ["r²SCAN single point, 2 runs (32 atoms, spin-polarised): 47 s (3×3×3 k-mesh) and 77 s (54 k-points) on 4 vCPUs (Intel Xeon).", "NumPy and SciPy, dipolar sum over the spin density: 65 s on 4 vCPUs (Intel Xeon).", "r²SCAN single point with force-theorem magnetic anisotropy, continued from the converged state, 2 runs (32 atoms, 54 k-points, 432-point k-mesh for the non-self-consistent bands, spin-polarised): 9.2 to 12 min each on 4 vCPUs (Intel Xeon).", "Together these used 97 vCPU-minutes."]}}